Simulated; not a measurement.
{"formula": "CaCu3O4", "space_group": "Pm-3n", "property": "altermagnetism and spin splitting", "method": {"name": "r²SCAN", "program": "dft", "known_error": "Its classing of a given order agreed with a second analysis for all 137 antiferromagnets in our tests, so it is as sure as the calculated order and structure."}, "notes": ["These values belong to the calculated collinear order, which may well not be the real one, and another order would have others.", "The remaining notes are on the crystal's structure and ground state.", "r²SCAN can choose the wrong magnetic order, or give one to a crystal that really has none."], "caution": "The crystal's structure or ground state is in some doubt; see the notes after the results.", "values": {"is_altermagnet": false, "largest_spin_moment_within_a_sphere_μB": 0.52, "best_other_order_less_best_altermagnet_meV_per_magnetic_atom": -19}, "structure": {"cell": {"a": 5.544}, "sites": [["Ca", "2a", 0, 0, 0], ["Cu", "6c", 0.25, 0, 0.5], ["O", "8e", 0.25, 0.25, 0.25]], "relaxed_in": "r²SCAN", "starting_structure": "a calculated one from the Materials Project"}, "ground_state": {"method": "r²SCAN", "program": "dft", "energy_above_hull_meV_per_atom": 0, "magnetic_order": "antiferromagnetic"}, "notes_on_the_results": {"notes": ["In the calculated order, spins are opposed in 1/3 of the Cu–Cu pairs at 2.77 Å and in 2/3 at 3.40 Å. The real crystal's pattern can be another.", "It isn't an altermagnet, since a translation takes one spin's atoms to the other's, which makes the two spins' bands the same at every k-point. Of the orders that were searched, the best altermagnet lies 19 meV per Cu higher. That compares the best order of each sort on the structure and k-points of the search's rougher runs, and so leaves out what each gains by relaxing.", "The remaining notes are on the crystal's structure and ground state.", "In its magnetic order, a distortion strains the crystal by up to 0.2% and shifts atoms by up to 0.03 Å, which is averaged out in the structure that is given.", "Without a U, the gap in r²SCAN of a compound with moments on an open d shell can be several times too narrow."]}}